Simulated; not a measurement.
{"formula": "PtGeSe", "space_group": "P2_1/c", "property": "electric field gradients and quadrupole couplings", "method": {"name": "r²SCAN", "program": "dft", "known_error": "These runs use's own PAW data, which differ from the ground state's."}, "notes": ["The gradients are for atoms at rest. Vzz is the tensor's principal value of largest size. A coupling is the size of eQVzz/h, for the isotope's tabulated quadrupole moment Q (Stone, IAEA, INDC(NDS)-0833, 2021).", "Spin–orbit coupling is left out, which can move the gradients at and beside Pt. In our tests it moved some heavy elements' by next to nothing, and Bi's in Bi₂Se₃ by over half.", "The remaining notes are on the crystal's structure and ground state.", "The ground state's two gaps alone don't show whether spin–orbit coupling has inverted the bands."], "caution": "Some of these results are doubtful; see the notes after them.", "values": {"sites": {"Pt": {"Vzz_1e21_V_per_m2": null}, "Ge": {"Vzz_1e21_V_per_m2": 13.4, "asymmetry": 0.24, "Vzz_axis": "towards a neighbouring Se", "isotope": "73Ge", "quadrupole_coupling_size_MHz": 63.4, "highest_NQR_line_MHz": 10.5}, "Se": {"Vzz_1e21_V_per_m2": -6.89, "asymmetry": 0.34}}}, "structure": {"cell": {"a": 6.295, "b": 6.053, "c": 6.202, "beta": 102.58}, "sites": [["Pt", "4e", 0.2398, 0.0105, 0.2502], ["Ge", "4e", 0.1373, 0.1221, 0.8595], ["Se", "4e", 0.3453, 0.6224, 0.1589]], "relaxed_in": "r²SCAN", "starting_structure": "a calculated one from the Alexandria database"}, "ground_state": {"method": "r²SCAN", "program": "dft", "energy_above_hull_meV_per_atom": 22, "magnetic_order": "none"}, "notes_on_the_results": {"notes": ["In 10²¹ V/m², Vzz comes out as +9.67 (asymmetry 0.70) at Pt. That isn't given as a value, since it's what is left of large parts that cancel, on which our codes have disagreed.", "By Löwdin's projections in the DFT code, Ge's p orbital along the axis of Vzz holds 0.69 electrons, and the two across it 0.92 each on average. These counts move charge from anions to cations, so they compare only between sites with like neighbours, and to about 0.03 electron. In our tests such counts followed large changes of a gradient, but not always those of about 10%.", "At Se, a coarser mesh of k-points may change the gradient by up to a quarter, or by 0.04 × 10²¹ V/m² where it is small.", "The remaining notes are on the crystal's structure and ground state.", "The crystal lies 22 meV per atom above another structure of this formula, a measured one (COD 2106920) in space group Pca2_1.", "The ground state's bands, in r²SCAN, touch or overlap only slightly, and that functional can close a real gap."]}, "run_times": {"this_property": ["r²SCAN single point with electric field gradients (12 atoms, 800 k-points): 29 s on 16 vCPUs (Intel Xeon).", "r²SCAN single point with electric field gradients on a coarser k-mesh as a check (12 atoms, 392 k-points): 1.9 min on 4 vCPUs (Intel Xeon).", "r²SCAN single point (12 atoms, 160 k-points): 34 s on 4 vCPUs (AMD EPYC).", "Together these used 18 vCPU-minutes."]}}